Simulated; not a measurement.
{"formula": "TaV2", "space_group": "P6_3/mmc", "property": "relaxed structure and formation energy", "method": {"name": "r²SCAN", "program": "dft", "known_error": "On alloys and other crystals with few anions or none in our tests, it missed measured formation enthalpies by 0.05 eV per atom and volumes by 1.5% on average. Its competing phases and elements may have used any of our builds. Put on one zero, their energies agreed within 0.13 meV per atom in nine of ten, but about one magnetic run in fifty ended in another state."}, "notes": ["A learned potential took the relaxation's first steps, and DFT finished it. No distortion of lower symmetry was looked for, except any that an order of spins or orbitals brings, so the crystal may be unstable against one.", "The values with spin–orbit coupling rest on a further run, with no atom moved. All the others leave it out.", "The hull is built from a list of measured and predicted phases of these elements, in the same method. Most of those were relaxed by a learned potential and then loosely by DFT, which in a few left the potential's cell as it was.", "In our tests the cohesive energies of 22 transition metals missed by 0.4 eV per atom on average, and a compound carries its elements' errors in proportion.", "The states at the Fermi level are averaged over about 0.1 eV.", "A label such as V1 counts that element's sites, in the structure's order.", "The formation energy is relative to bcc Ta and bcc V."], "structure": {"cell": {"a": 5.067, "c": 8.046}, "sites": [["Ta", "4f", "1/3", "2/3", 0.0619], ["V", "2a", 0, 0, 0], ["V", "6h", 0.8302, 0.6604, 0.25]], "relaxed_in": "r²SCAN", "before_relaxation": {"source": "a calculated one from the Open Quantum Materials Database", "space_group": "P6_3/mmc", "cell": {"a": 5.066, "c": 8.07}, "sites": [["Ta", "4f", "1/3", "2/3", 0.062], ["V", "2a", 0, 0, 0], ["V", "6h", 0.8303, 0.6606, 0.25]]}}, "values": {"formation_energy_eV_per_atom": -0.136, "energy_above_hull_meV_per_atom": 0, "cohesive_energy_eV_per_atom": 5.9, "band_gap_eV": 0.0, "states_at_fermi_level_per_eV_per_atom": 0.75, "unenhanced_sommerfeld_coefficient_mJ_per_K2_per_mol_of_atoms": 1.77, "density_g_per_cm3": 10.5, "volume_Å3_per_atom": 14.91, "magnetic_order": "none", "formation_energy_with_spin_orbit_eV_per_atom": -0.14, "band_gap_with_spin_orbit_eV": 0.0, "states_at_fermi_level_with_spin_orbit_per_eV_per_atom": 0.78, "dimensions_of_bonding": 3, "is_polar": false, "nearest_neighbours_Å": {"V–V": 2.49, "Ta–V": 2.89}, "neighbours": {"Ta": "12 V (3 at 2.89, 6 at 2.95 and 3 at 2.97 Å) and 4 Ta (1 at 3.03 and 3 at 3.09 Å)", "V1": "6 V at 2.50 Å and 6 Ta at 2.97 Å [icosahedron]", "V2": "6 V (2 at 2.49, 2 at 2.50 and 2 at 2.58 Å) and 6 Ta (2 at 2.89 and 4 at 2.95 Å) [icosahedron]"}, "lowest_mixture_of_other_formulas": [{"formula": "Ta6V7", "space_group": "R-3m", "share_of_atoms": 0.722, "formation_energy_eV_per_atom": -0.092, "structure_is_from": "OQMD"}, {"formula": "V", "share_of_atoms": 0.278}], "energy_above_that_mixture_meV_per_atom": -70}, "measured": ["Measured: band gap 0 eV (C14, a metal, no gap).", "Measured on TaV2 (Fd-3m): volume 15.29 Å³/atom (diffraction)."], "notes_on_the_results": {"notes": ["Another structure of this formula, a measured one (COD 1527465) in space group Fd-3m, lies 15 meV per atom above the crystal.", "The relaxed crystal is itself among the listed phases, one built by analogy.", "No lower state came from starting with parallel or opposed spins."]}, "run_times": {"relaxation_and_ground_state": ["The learned potential PET-OMat, first guess at the structure, which DFT may not use (12 atoms): 9 s on 4 vCPUs (AMD EPYC).", "r²SCAN single point, 9 runs (12 atoms): from 6 s (240 k-points, light settings) to 32 s (245 k-points, spin-polarised, light settings) on 4 vCPUs (AMD EPYC), summing to 2.1 min.", "r²SCAN single point, 3 runs (spin-polarised, light settings): from 8 s to 21 s (both of those: 12 atoms, 245 k-points) on 16 vCPUs (AMD EPYC), summing to 49 s.", "r²SCAN relaxation (12 atoms, 320 k-points, 5 steps): 7 s on 16 vCPUs (AMD EPYC).", "r²SCAN single point with band energies (12 atoms, 320 k-points, bands at 125 k-points): 9 s on 16 vCPUs (AMD EPYC).", "r²SCAN single point with density of states (12 atoms, 144 k-points, 1,152-point k-mesh for the density of states): 17 s on 4 vCPUs (AMD EPYC).", "r²SCAN+SOC single point with density of states (12 atoms, 144 k-points, 1,152-point k-mesh for the density of states): 18 s on 16 vCPUs (AMD EPYC).", "Together these used 32 vCPU-minutes."]}}